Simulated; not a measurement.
{"formula": "KReBr6", "space_group": "C2/c", "property": "Bader charges", "method": {"name": "r²SCAN+rVV10, with Bader's analysis of the density", "program": "our DFT code", "known_error": "In our tests on over 100 crystals, our DFT code's and VASP's mean charges of an element differed by 0.01 e in the median, and by about 0.3 e at most, in perchlorates, where our DFT code's match a calculation with all the electrons."}, "notes": ["Sites are numbered by element in the order of the structure's list, and are given only where an element's atoms differ by 0.05 e or more.", "A Bader charge is not an oxidation state: in a salt it's usually smaller, and in an alloy it also counts how the atoms share the space.", "Our own script averages the atoms' charges, and gives any maximum of the density on a bond between two like atoms of a non-metal or metalloid to those atoms.", "Electrons between the atoms, as in an electride, count as an atom's unless the density has a maximum there.", "The values leave out spin–orbit coupling.", "The remaining notes are on the crystal's structure and ground state.", "Without a U, r²SCAN+rVV10 can turn an insulating oxide or halide with moments into a metal.", "The magnetic orders were compared without spin–orbit coupling, which is strong on Re, and can change which is lowest.", "r²SCAN+rVV10 can give a metal moments that are too large, or that the real one lacks, and can choose the wrong order."], "caution": "The crystal's structure or ground state is in some doubt; see the notes after the results.", "structure": {"cell": {"a": 9.917, "b": 8.54, "c": 11.557, "beta": 96.76}, "sites": [["K", "4e", 0, 0.5102, 0.25], ["Re", "4c", 0.25, 0.25, 0], ["Br", "8f", 0.0207, 0.1689, 0.9174], ["Br", "8f", 0.1788, 0.4717, 0.5082], ["Br", "8f", 0.1887, 0.2009, 0.2013]], "relaxed_in": "r²SCAN+rVV10", "starting_structure": "a calculated one from the Alexandria database"}, "values": {"mean_charges_e": {"K": 0.85, "Re": 1.57, "Br": -0.4}, "charges_of_unlike_sites_e": {"Br1": -0.34, "Br2": -0.41, "Br3": -0.46}, "mean_basin_volumes_Å3": {"K": 20.2, "Re": 14.3, "Br": 34.7}}, "ground_state": {"method": "r²SCAN+rVV10", "program": "our DFT code", "energy_above_hull_meV_per_atom": 16, "magnetic_order": "ferromagnetic", "kind_of_order_is_decided_in_this_method": false}, "notes_on_the_results": {"notes": ["The remaining notes are on the crystal's structure and ground state.", "The magnetic order is undecided, since the lowest states are too close to rank with confidence."]}, "run_times": {"this_property": ["Our DFT code, r²SCAN+rVV10 single point with Bader charges (16 atoms, 200 k-points, spin-polarised): 70 s on 16 vCPUs (AMD EPYC)."]}}